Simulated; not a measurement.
{"material": "amorphous Ge₆₁Pb₃₉ oxide", "family": "optical oxide films and glasses", "design": {"base": "Ge", "second": "Pb", "second_percent": 39, "third": null, "third_percent": 0, "fourth": null, "fourth_percent": 0}, "nominal_atomic_percent": {"Ge": 23.37, "O": 61.69, "Pb": 14.94}, "method": "The learned potential PET-MAD-S 1.6 cooled 6 melts of about 100 atoms (starting temperature 3300 to 4000 K) at 73 to 88 K/ps, with its pressure corrected to DFT's, to 45% of their starting temperature, and then to 300 K in a few ps. r²SCAN+rVV10 then relaxed each glass's atoms and volume at 0 K. Springs kept the hot anions from pairing. So fast a quench leaves more disorder than a real glass has, and the composition may really crystallise or unmix. VASP then calculated the cells in r²SCAN+rVV10 at one k-point, without spin. A cell counts as relaxed if no force is over 0.15 eV/Å. A learned potential proposes how the ions follow a strain or a field, and directions in which it slides are pinned. That can leave one cell's modulus a fifth too high. The moduli are Voigt's averages, an upper bound. Neighbours are counted within 1.32 times the cation's usual distance to its three nearest anions, and their means are over the cations. The mean bond length averages each kind of bond's median. The formation energy is from the elements' crystals and molecules, whose runs had their own cutoff and k-meshes, with no correction. The electrons' responses are plain r²SCAN's. The spectrum is of independent electrons on a finer mesh, with the empty bands raised by HSE06's shift. Tauc's line is fitted where α is 30,000 to 200,000 per cm, and no gap is given where it ends well below the cells' lowest transitions. The index is at 633 nm, from ε∞ in a finite field, with that spectrum's dispersion.", "check_against_measurements": {"summary": "Against measurements on dense films and bulk glasses of oxides and oxynitrides, this method's mean error, and its root-mean-square error in a change, were: density 1% low and 5% (45 cases); Young's modulus 18% low and 21% (29 cases); index 1% high and 3% (34 cases); dielectric constant κ 3% low and 37% (76 cases); Tauc gap 13% low and 23% (31 cases, and 1 with no value). Over amorphous materials of all sorts, they were 1% high and 2% for 50 bond lengths, and 1% high and 13% for 53 coordination numbers. No formation energy or thermal conductivity was compared.", "properties": {"density": {"bar": "met", "least_change_taken_as_resolved": "12%"}, "Young's modulus": {"bar": "missed, with an error in a change of 21% (23% among films), against a bar of 11% and 64% for predicting no change", "least_change_taken_as_resolved": "26%"}, "refractive index": {"bar": "missed, with an error in a change of 4.1% among films, against a bar of 3.5% and 19% for predicting no change", "least_change_taken_as_resolved": "7%"}, "dielectric constant κ": {"bar": "missed, with an error in a change of 37% (45% among films), against a bar of 15% and 90% for predicting no change", "least_change_taken_as_resolved": "57%"}, "Tauc gap": {"bar": "missed, with an error in a change of 23%, against a bar of 9% and 39% for predicting no change", "least_change_taken_as_resolved": "26%"}, "mean bond length": {"bar": "missed, with an error in a change of 2.7% among films, against a bar of 2% and 22% for predicting no change", "least_change_taken_as_resolved": "4%"}, "mean coordination number": {"bar": "missed, with an error in a change of 13% (15% among films), against a bar of 10% and 69% for predicting no change", "least_change_taken_as_resolved": "17%"}}}, "density_g_per_cm3": {"mean": 5.824, "standard_error": 0.062, "cells": 6}, "youngs_modulus_gpa": {"mean": 38.648, "standard_error": 1.237, "cells": 6}, "refractive_index": {"mean": 1.936, "standard_error": 0.025, "cells": 3}, "static_dielectric_constant": {"mean": 11.437, "standard_error": 0.482, "cells": 3}, "tauc_gap_ev": {"mean": 3.901, "standard_error": 0.055, "cells": 3}, "mean_coordination": {"mean": 4.494, "standard_error": 0.063, "cells": 6}, "mean_bond_length_angstrom": {"mean": 2.09, "standard_error": 0.013, "cells": 6}, "formation_energy_ev_per_atom": {"mean": -1.639, "standard_error": 0.006, "cells": 6}, "reuss_lower_bound_on_youngs_modulus_gpa": 34.324, "neighbours": {"Ge": {"O": {"number": 4.043, "median_distance_angstrom": 1.76}}, "O": {"Ge": {"number": 1.532, "median_distance_angstrom": 1.76}, "Pb": {"number": 1.258, "median_distance_angstrom": 2.493}}, "Pb": {"O": {"number": 5.2, "median_distance_angstrom": 2.493}}}, "spectrum": {"note": "Near and below the gap it includes the defect states that so fast a quench leaves.", "photon_energy_ev": [2.9, 3.4, 3.9, 4.4, 4.9, 5.4, 5.9, 6.4, 6.9], "epsilon_2": [0.0, 0.0, 0.008, 0.352, 1.201, 2.287, 3.066, 3.403, 3.553]}, "notes_on_the_results": {"remarks": ["Cell 2 gave no response to a field. The electrons didn't reach self-consistency.", "HSE06's highest filled and lowest empty levels at Γ, which may be a defect's, lie 4.11, 4.00, 4.20, 3.96 eV apart in the cells. It puts the six levels on each side of the gap 0.84 eV further apart, on average, than r²SCAN does.", "Tauc's line is fitted to the cells' mean r²SCAN spectrum of independent electrons, raised by that much, where α is 30,000 to 200,000 cm⁻¹. α first reaches 10,000 cm⁻¹ at 4.20 eV and 100,000 cm⁻¹ at 4.80 eV.", "The cells' own indices are 1.890, 1.941, 1.976, and those cells' mean density is 5.779 g/cm³."]}, "run_times": ["melt and quench on the learned potential PET-MAD-S 1.6 (with VASP's single points, to correct its pressure), 6 runs (99 to 102 atoms): 8,213 to 15,341 s each on 4 vCPUs (AMD EPYC).", "r²SCAN+rVV10 relaxation in VASP, 6 runs (99 to 102 atoms): 1,054 to 6,602 s each on 16 vCPUs (AMD EPYC).", "r²SCAN response to a field in VASP, 3 runs (99 to 102 atoms): 3,054 to 3,288 s each on 16 vCPUs (AMD EPYC).", "r²SCAN+rVV10 force constants in VASP, 3 runs (99 to 102 atoms): 1,494 to 2,337 s each on 16 vCPUs (AMD EPYC).", "r²SCAN+rVV10 elastic constants in VASP, 6 runs (99 to 102 atoms): 2,008 to 4,043 s each on 16 vCPUs (AMD EPYC).", "HSE06 levels in VASP, 4 runs (99 to 102 atoms): 319 to 540 s each on 16 vCPUs (AMD EPYC, Intel Xeon).", "r²SCAN optical spectrum in VASP, 4 runs (99 to 102 atoms): 1,339 to 1,653 s each on 16 vCPUs (AMD EPYC).", "r²SCAN response to a field in VASP, with no result: 14,567 s on 16 vCPUs (AMD EPYC).", "r²SCAN response to a field in VASP (again, by damped steps, as the Born charges had missed their sum rule), 2 runs (99 to 102 atoms): 4,805 to 4,829 s each on 16 vCPUs (AMD EPYC)."]}